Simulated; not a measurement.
{"formula": "Zn2GeSiN4", "space_group": "I-4", "property": "Seebeck coefficient against doping and temperature", "of": {"carriers": "electrons"}, "method": {"name": "Boltzmann equation at a constant relaxation time, on HSE06's bands with spin–orbit coupling, as our own script fitted them to its levels and r²SCAN's", "program": "The DFT code and BoltzTraP2 26.3.1"}, "notes": ["BoltzTraP2 interpolated the bands from 501 k-points that symmetry leaves distinct, and misses further points near the edges by about 1 meV.", "Each mass is that of one parabolic band with as many electrons and the same conductivity or Seebeck coefficient.", "The values without an axis are for grains of all orientations side by side.", "While one sign of carrier conducts, the coefficient depends on how the relaxation time changes with energy, and not on its length. The second set of values has scattering in proportion to the density of states, which in doped crystals missed measurements by more, nearly always falling short, and sometimes had the wrong sign.", "The highest power factor is sought among the dopings of 10¹⁷ to 10²¹ per cm³ that give the coefficient the carriers' own sign, and leave the Fermi level within 0.5 eV of the gap.", "Doping only moves the Fermi level in the static crystal's bands, which is crude at 10²¹ per cm³. Phonon drag and polarons are left out, and whether the crystal can be so doped or so heated isn't calculated.", "The remaining notes are on the crystal's structure and ground state.", "The gap in r²SCAN is typically 20 to 30% too narrow, by our tests."], "caution": "Some of these results are doubtful; see the notes after them.", "values": {"net_doping_per_cm3": [1e+18, 1e+19, 1e+20, 1e+21], "seebeck_coefficient_microvolt_per_K": {"300 K": [-331, -150, -40, null], "600 K": [-420, -229, -79, null], "900 K": [-474, -280, -112, null]}, "seebeck_coefficient_with_scattering_by_density_of_states_microvolt_per_K": {"300 K": [-281, -111, -22, null], "600 K": [-370, -182, -46, null], "900 K": [-422, -229, -70, null]}, "seebeck_coefficient_by_axis_microvolt_per_K": {"a": {"300 K": [-330, -150, -41, null], "600 K": [-421, -229, -79, null], "900 K": [-475, -280, -113, null]}, "c": {"300 K": [-331, -150, -40, null], "600 K": [-420, -228, -78, null], "900 K": [-474, -279, -112, null]}}, "conductivity_over_relaxation_time_1e18_per_ohm_m_s": {"300 K": [0.098, 0.97, 8.7, null], "600 K": [0.095, 0.94, 8.6, null], "900 K": [0.091, 0.91, 8.4, null]}, "conductivity_over_relaxation_time_by_axis_1e18_per_ohm_m_s": {"a": {"300 K": [0.099, 0.97, 8.8, null], "600 K": [0.095, 0.94, 8.7, null], "900 K": [0.092, 0.91, 8.5, null]}, "c": {"300 K": [0.097, 0.96, 8.6, null], "600 K": [0.094, 0.93, 8.5, null], "900 K": [0.09, 0.89, 8.3, null]}}, "fermi_level_above_the_conduction_band_bottom_eV": {"300 K": [-0.03, 0.05, 0.26, null], "600 K": [-0.12, 0.01, 0.25, null], "900 K": [-0.23, -0.04, 0.24, null]}, "conductivity_mass_in_electron_masses": {"300 K": [0.29, 0.29, 0.32, null], "600 K": [0.3, 0.3, 0.33, null], "900 K": [0.31, 0.31, 0.33, null]}, "seebeck_mass_in_electron_masses": {"300 K": [0.28, 0.28, 0.29, null], "600 K": [0.28, 0.28, 0.29, null], "900 K": [0.29, 0.29, 0.3, null]}, "highest_power_factor_over_relaxation_time_1e10_W_per_m_K2_s": {"300 K": 2.2, "600 K": 6.0, "900 K": 11}, "doping_at_that_power_factor_per_cm3": {"300 K": 1e+19, "600 K": 4e+19, "900 K": 7e+19}, "seebeck_coefficient_at_that_power_factor_microvolt_per_K": {"300 K": -132, "600 K": -136, "900 K": -136}, "gap_of_these_bands_eV": 4.0}, "structure": {"cell": {"a": 4.496, "c": 8.515}, "sites": [["Zn", "2a", 0, 0, 0], ["Zn", "2c", 0, 0.5, 0.25], ["Ge", "2b", 0, 0, 0.5], ["Si", "2d", 0, 0.5, 0.75], ["N", "8g", 0.2059, 0.2607, 0.6299]], "relaxed_in": "r²SCAN", "starting_structure": "a calculated one from the Open Quantum Materials Database"}, "ground_state": {"method": "r²SCAN", "program": "dft", "energy_above_hull_meV_per_atom": 9, "magnetic_order": "none"}, "notes_on_the_results": {"notes": ["The bands are r²SCAN's, corrected by a fit to HSE06's own levels at 59 k-points. Near the edges the fit misses a point that is left out of it by about 2 meV, on average.", "The bands have a gap of 4.00 eV, against a gap of 3.00 eV in r²SCAN with spin–orbit coupling.", "Within 0.3 eV of their bottom, the conduction bands have minima at Γ (one valley).", "A null Seebeck coefficient at one doping is where the Fermi level would lie over 0.5 eV beyond the gap, which wasn't calculated."], "on_the_method": {"known_error": "In our only tests with gaps over 1 eV in r²SCAN, on three oxides and TiCoSb, whose gaps reach 2.2 eV, it fell short of all 14 measured coefficients, typically by a third."}}, "run_times": {"this_property": ["r²SCAN+SOC single point with band energies, 4 runs (8 atoms, 5×5×5 k-mesh): from 11 s (bands at 67 k-points) to 20 s (bands at 190 k-points) on 16 vCPUs (AMD EPYC), summing to 62 s.", "r²SCAN+SOC single point with band energies, 2 runs (8 atoms, 5×5×5 k-mesh): 11 s (bands at 10 k-points) and 17 s (bands at 14 k-points) on 4 vCPUs (AMD EPYC).", "Gaussian-process model of a hybrid's correction to the bands, 3 runs: 2 s each on 4 vCPUs (AMD EPYC), summing to 6 s.", "HSE06+SOC single point with band energies, 2 runs (8 atoms, 75 k-points, light settings): 65 s (bands at 20 k-points) and 67 s (bands at 25 k-points) on 16 vCPUs (AMD EPYC).", "BoltzTraP2, band interpolation and Boltzmann transport (8 atoms, 12 bands, 501 irreducible k-points): 8 s on 4 vCPUs (AMD EPYC).", "BoltzTraP2, band interpolation and search for valleys (8 atoms, 12 bands, 501 irreducible k-points): 5 s on 4 vCPUs (AMD EPYC).", "Together these used 55 vCPU-minutes."]}}